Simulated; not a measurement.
{"formula": "C10H8CuN2O6V2", "space_group": "P-1", "property": "effective masses", "method": {"name": "r²SCAN+rVV10 without spin–orbit coupling or phonons, as the bare bands' conductivity masses, averaged over each edge's carriers at 300 K", "program": "The DFT code and BoltzTraP2 26.3.1"}, "notes": ["A carrier's mass is the harmonic mean over directions.", "The distance to the next band is the least at one k-point, among the states within 0.1 eV of the edge.", "A density-of-states mass is that of one band with both spins which would hold as many carriers.", "The moments are held in their order, which a real crystal may have lost at 300 K. Another order, even of nearly the same energy, can halve or double a heavy mass.", "Values are capped at 50 mₑ. A heavier mass is only rough, and the interpolation's noise can make it far too light.", "Coordinates of k are in the reciprocal axes of the conventional cell.", "The remaining notes are on the crystal's structure and ground state.", "r²SCAN binds monovalent Cu in oxides too weakly against divalent Cu and the metal, by about 0.1 eV for each Cu atom in our test against measurement. So it makes Cu₂O unstable against CuO and Cu, though the real one is stable.", "Without a U, the gap in r²SCAN+rVV10 of a compound with moments on an open d shell can be several times too narrow.", "r²SCAN+rVV10 can choose the wrong magnetic order, or give one to a crystal that really has none."], "caution": "Some of these results are doubtful; see the notes after them.", "values": {"electron_mass_mₑ": 28, "electron_masses_by_direction_mₑ": {"at 4° from b": 13, "at 3° from the normal to the bc plane": 44, "at 3° from the normal to the ab plane": "over 50"}, "electron_mass_within_layers_mₑ": 21, "electron_density_of_states_mass_mₑ": 7.4, "effective_density_of_conduction_states_at_300_K_per_cm3": 5.1e+20, "conduction_bottom_at": "zone-boundary point k = (0, 0.5, 0)", "distance_to_the_next_conduction_band_of_its_spin_eV": 0.01, "distance_to_the_conduction_bottom_of_the_other_spin_eV": 0.85, "hole_mass_mₑ": "over 50", "hole_masses_by_direction_mₑ": {"at 3° from the normal to the ab plane": "over 50", "at 3° from b": "over 50", "at 2° from the normal to the bc plane": "over 50"}, "hole_mass_within_layers_mₑ": "over 50", "hole_density_of_states_mass_mₑ": 13, "effective_density_of_valence_states_at_300_K_per_cm3": 1.2e+21, "valence_top_at": "zone-boundary point k = (0.5, 0.5, 0)", "distance_to_the_next_valence_band_of_its_spin_eV": 0.44, "distance_to_the_valence_top_of_the_other_spin_eV": 0.16}, "structure": {"cell": {"a": 7.877, "b": 8.06, "c": 10.194, "alpha": 72.03, "beta": 85.17, "gamma": 76.37}, "sites": [["N", "2i", 0.0969, 0.2638, 0.0739], ["N", "2i", 0.12, 0.9119, 0.77], ["H", "2i", 0.0917, 0.4168, 0.6765], ["H", "2i", 0.1279, 0.7468, 0.1887], ["H", "2i", 0.1834, 0.0488, 0.5723], ["H", "2i", 0.317, 0.4794, 0.8059], ["H", "2i", 0.3109, 0.3746, 0.0616], ["H", "2i", 0.3398, 0.8202, 0.061], ["H", "2i", 0.4596, 0.0976, 0.6426], ["H", "2i", 0.459, 0.0218, 0.1111], ["Cu", "2i", 0.0795, 0.1624, 0.2794], ["V", "2i", 0.2344, 0.7316, 0.4709], ["V", "2i", 0.372, 0.3861, 0.3484], ["C", "2i", 0.0276, 0.766, 0.994], ["C", "2i", 0.0307, 0.7153, 0.137], ["C", "2i", 0.0931, 0.3746, 0.7883], ["C", "2i", 0.1566, 0.8542, 0.9054], ["C", "2i", 0.2173, 0.4099, 0.8588], ["C", "2i", 0.2163, 0.3505, 0.0021], ["C", "2i", 0.2237, 0.0006, 0.6789], ["C", "2i", 0.3082, 0.8762, 0.9526], ["C", "2i", 0.3753, 0.0294, 0.7189], ["C", "2i", 0.4192, 0.963, 0.8572], ["O", "2i", 0.0573, 0.7854, 0.5622], ["O", "2i", 0.2295, 0.89, 0.3227], ["O", "2i", 0.2358, 0.5239, 0.4421], ["O", "2i", 0.2701, 0.2328, 0.3334], ["O", "2i", 0.4117, 0.51, 0.1965], ["O", "2i", 0.4269, 0.7117, 0.5595]], "relaxed_in": "r²SCAN+rVV10", "starting_structure": "a measured one from the Crystallography Open Database"}, "ground_state": {"method": "r²SCAN+rVV10", "program": "dft", "energy_above_hull_meV_per_atom": 198, "magnetic_order": "ferromagnetic", "kind_of_order_is_decided_in_this_method": false}, "notes_on_the_results": {"notes": ["Electrons, whose edge lies at the zone-boundary point k = (0, 0.5, 0): 13.4 mₑ at 4° from b, 44.2 at 3° from the normal to the bc plane and 91 at 3° from the normal to the ab plane, with a harmonic mean of 27.8. Within the layers the mass runs from 13.5 mₑ at 3° from b to 44.2 at 3° from the normal to the bc plane, with a harmonic mean of 20.7. Their density-of-states mass, that of one band with both spins which would hold as many carriers as all their valleys do, is 7.43 mₑ. At the edge's own wavevector, the next band of its spin lies 0.10 eV higher. Among the states within 0.1 eV of the edge, that vertical distance falls to about 0.01 eV. The other spin's edge lies about 0.85 eV higher.", "The valence band comes within 0.02 eV of its top at the zone-boundary point k = (0, 0.5, 0) too.", "Holes, whose edge lies at the zone-boundary point k = (0.5, 0.5, 0): 84 mₑ at 3° from the normal to the ab plane, 200 at 3° from b and 1100 at 2° from the normal to the bc plane, with a harmonic mean of 170. Within the layers the mass runs from 200 mₑ at 2° from b to 1100 at 2° from the normal to the bc plane, with a harmonic mean of 340. Their band comes within 0.02 eV of that edge at the zone-boundary point k = (0, 0.5, 0), where the gap counts as direct. Their density-of-states mass, that of one band with both spins which would hold as many carriers as all their valleys do, is 13.0 mₑ. At the edge's own wavevector, the next band of its spin lies 0.55 eV lower. Among the states within 0.1 eV of the edge, that vertical distance falls to about 0.44 eV. The other spin's edge lies about 0.16 eV lower.", "HSE06 puts the valence top at zone-boundary point k = (0, 0, 0.5), so the holes' masses may differ from these.", "The gap of these bands, 1.50 eV, is well under HSE06's, 3.39, but HSE06 can overstate the gaps of such compounds, so either may be the nearer.", "The remaining notes are on the crystal's structure and ground state.", "Its volume ends 8% smaller than in the measured structure from which it began. The calculation leaves out thermal and zero-point expansion.", "The magnetic order is undecided, since the lowest states are too close to rank with confidence.", "The gap depends on the order: in r²SCAN+rVV10 and on the same k-points, another state, with opposed spins and no net moment, has a gap that is 0.16 eV wider."], "on_the_method": {"known_error": "We have no test on magnets or on bands as narrow as its electrons' and holes', whose masses depend strongly on the functional, and whose real carriers often hop as small polarons."}}, "run_times": {"this_property": ["r²SCAN+rVV10 single point with band energies, 4 runs (58 atoms, 75 k-points, spin-polarised): from 71 s (bands at 51 k-points) to 2.8 min (bands at 320 k-points) on 16 vCPUs (AMD EPYC), summing to 7.5 min.", "BoltzTraP2, band interpolation and Boltzmann transport (58 atoms, 7 bands, 106 irreducible k-points): 4 s on 4 vCPUs (Intel Xeon).", "Together these used 2.0 vCPU-hours."]}}